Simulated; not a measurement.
{"formula": "MnCu3", "space_group": "Pmmn", "property": "orbital make-up of the electronic states", "method": {"name": "r²SCAN, with Löwdin's projections of the states", "program": "our DFT code", "known_error": "In our tests on 61 crystals, our DFT code and VASP agreed within 0.05 eV on a centre and 1 point on a share nine times in ten, but another choice of orbitals often changes a share by 10 to 60% of itself, and typically moves a centre by 0.1 eV, or by 0.3 for an early metal's d and 0.7 for a metal's p."}, "notes": ["Our DFT code projects the states on free atoms' orbitals, made orthogonal by Löwdin's method, and our own script averages over energy, so counts and shares are approximate.", "A shell's centre is the mean energy of the middle 80% of its filled states, over all its element's atoms, and its marks are the means around their 10% and 90% points. Its count includes its share of the bonds, so a formally empty shell has one too.", "Energies are from the Fermi level, and states are counted down to −12 eV. A shell may have gaps between its marks, so its centre is a mean and needn't be a level. Weight in a distant band can pull a mark far out, and the centre too.", "Densities of states are of both spins, and are converged to about 5%, except beside narrow peaks and in dips. Those at the Fermi level are averaged over about 0.1 eV, so beside a steep edge they take in its tail.", "The remaining notes are on the crystal's structure and ground state.", "r²SCAN can give a metal moments that are too large, or that the real one lacks, and can choose the wrong order."], "caution": "Some of these results are doubtful; see the notes after them.", "structure": {"origin_choice": 2, "cell": {"a": 4.243, "b": 5.128, "c": 4.502}, "sites": [["Mn", "2a", 0.25, 0.25, 0.1546], ["Cu", "2b", 0.25, 0.75, 0.1704], ["Cu", "4e", 0.25, 0.5017, 0.6588]], "relaxed_in": "r²SCAN", "starting_structure": "a calculated one from the Alexandria database"}, "values": {"filled_shells": {"Mn 3d": {"electrons_per_atom": 5.6, "centre_eV": -3.17, "lower_mark_eV": -5.0, "upper_mark_eV": -1.4}, "Cu 3d": {"electrons_per_atom": 9.8, "centre_eV": -3.21, "lower_mark_eV": -4.6, "upper_mark_eV": -2.0}}, "states_at_the_fermi_level_per_eV_per_atom": 0.34, "mean_states_per_eV_per_atom_in_ranges_from_the_fermi_level": {"−1.5 to 0 eV": 0.39, "−0.3 to 0 eV": 0.38, "0 to 0.3 eV": 0.35, "0 to 1.5 eV": 0.38}, "shares_at_the_fermi_level_percent": {"Mn 3d": 26, "Cu 3d": 18, "the rest": 56}, "states_at_the_fermi_level_per_eV_per_atom_of_its_element": {"Mn 3d": 0.36, "Cu 3d": 0.081}}, "ground_state": {"method": "r²SCAN", "program": "our DFT code", "energy_above_hull_meV_per_atom": 16, "magnetic_order": "ferromagnetic"}, "notes_on_the_results": {"notes": ["Within 1.5 eV of the Fermi level the density of states, per eV and atom and averaged over about 0.1 eV, is highest (0.69) at the upper end of that range. Within 1.5 eV of the Fermi level it is lowest (0.34) at +1.00 eV.", "The rest of the states lies in shells that aren't named, such as most elements' outer s, or in no orbital, as between the atoms. At the Fermi level it is so large that the named shells are a poor description. Most metals' empty p shells aren't projected on, so their neighbours' counts and shares take in part of that weight."]}, "run_times": {"this_property": ["Our DFT code, r²SCAN single point with density of states (8 atoms, 504 k-points, 3,120-point k-mesh for the density of states, spin-polarised): 54 s on 16 vCPUs (AMD EPYC)."]}}